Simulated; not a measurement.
{"formula": "Sc2GeS4", "space_group": "Pnma", "property": "surface energy and band edges", "of": {"face": "(0 0 1)", "termination": "S, with Ge at 0.66 Å beneath it as cut"}, "method": {"name": "r²SCAN on a slab, with HSE06 for the band edges that are marked so", "program": "dft", "known_error": "In our tests on ten faces, ionisation energies were on average 0.4 eV off in HSE06 and 0.8 in r²SCAN, and up to 1.1 and 1.7 too low (MgO), and seven faces' affinities 0.3 and 0.4 eV off on average, and up to 0.9 and 1.2; the surface energy is untested."}, "notes": ["The slab is bare and stoichiometric. A learned potential (PET-OMat) chose its cut and starting positions, from which r²SCAN relaxed it, with its middle held. A reconstruction may have been missed.", "The remaining notes are on the crystal's structure and ground state.", "The gap in r²SCAN is typically 20 to 30% too narrow, by our tests."], "caution": "Some of these results are doubtful; see the notes after them.", "values": {"surface_energy_J_per_m2": 0.41, "ionisation_energy_eV": 5.89, "electron_affinity_eV": 4.52, "ionisation_energy_hse06_eV": 6.11, "electron_affinity_hse06_eV": 4.23, "gap_at_face_eV": 1.37, "tensile_surface_stress_averaged_over_directions_N_per_m": 0.5, "outer_atoms_move_out_from_slab_middle_A": {"S": 0.01}}, "structure": {"cell": {"a": 11.869, "b": 3.719, "c": 13.451}, "sites": [["Sc", "4c", 0.0797, 0.25, 0.1195], ["Sc", "4c", 0.0823, 0.25, 0.5863], ["Ge", "4c", 0.3055, 0.25, 0.329], ["S", "4c", 0.0827, 0.25, 0.9255], ["S", "4c", 0.2884, 0.25, 0.6644], ["S", "4c", 0.3784, 0.25, 0.9667], ["S", "4c", 0.4631, 0.25, 0.2204]], "relaxed_in": "r²SCAN", "starting_structure": "a calculated one from the Alexandria database", "slab": {"atoms": 56, "thickness_A": 26.9, "surface_cell": {"a": 3.72, "b": 11.87, "gamma": 90.0}}}, "ground_state": {"method": "r²SCAN", "program": "dft", "energy_above_hull_meV_per_atom": 78, "magnetic_order": "none"}, "notes_on_the_results": {"notes": ["Relaxing forms new Ge–S bonds of 2.24 Å in place of severed ones.", "It moves Ge atoms by up to 1.9 Å, so the values are of a face that has rearranged, and may no longer end as it was cut.", "The surface energy isn't converged with thickness: a thinner slab gives 0.47 J/m².", "The cut breaks 4.5 Ge–S (2.37 Å) and 4.5 Sc–S (2.56 Å) bonds per nm², besides 9.1 Ge–S (3.10 Å) contacts, for the two new faces together.", "Another cut of this face gives 0.43 J/m²."]}, "run_times": {"this_property": ["The learned potential PET-OMat, first guess at the structure, which DFT may not use (28 atoms): 17 s on 4 vCPUs (Intel Xeon).", "The learned potential PET-OMat, screening and relaxations of candidate slabs, 5 runs: from 85 s (at most 128 atoms, 1 face) to 9.2 min (at most 128 atoms, 12 faces) on 16 vCPUs, summing to 20 min.", "r²SCAN relaxation in a fixed cell, 8 runs (cell with vacuum): from 20 s (28 atoms, 10 k-points, 6 steps) to 82 s (84 atoms, 6 k-points, 8 steps) on 16 vCPUs (Intel Xeon), summing to 6.1 min.", "r²SCAN single point, 9 runs (28 atoms): from 22 s (4 k-points, cell with vacuum) to 50 s (12 k-points, cell with vacuum) on 4 vCPUs (Intel Xeon), summing to 5.5 min.", "r²SCAN single point, 12 runs: from 16 s (56 atoms, 5 k-points, cell with vacuum) to 7.6 min (84 atoms, 60 k-points, cell with vacuum) on 16 vCPUs (Intel Xeon), summing to 24 min.", "r²SCAN single point with band energies, 4 runs (cell with vacuum): from 67 s (56 atoms, 12 k-points, bands at 21 k-points) to 3.6 min (84 atoms, 16 k-points, bands at 15 k-points) on 16 vCPUs (Intel Xeon), summing to 8.2 min.", "r²SCAN single point with band energies, 2 runs (28 atoms, bands at 1 k-point): 16 s (12 k-points) and 28 s (24 k-points) on 4 vCPUs (Intel Xeon).", "HSE06 single point with band energies (28 atoms, 24 k-points, bands at 1 k-point): 39 s on 32 vCPUs (Intel Xeon).", "HSE06 single point, 4 runs (cell with vacuum): from 51 s (28 atoms, 4 k-points) to 2.9 min (56 atoms, 5 k-points) on 16 vCPUs (Intel Xeon), summing to 6.7 min.", "Together these used 18 vCPU-hours.", "These runs were for 6 cuts of its faces together."]}}